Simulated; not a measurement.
{"formula": "C13H20BrNO2", "space_group": "P-1", "property": "relaxed structure and formation energy", "method": {"name": "r²SCAN+rVV10", "program": "dft", "known_error": "On molecular and organic crystals with hydrogen in our tests, none with a Hubbard U, it put 14 formation energies 0.1 eV per atom below their measured enthalpies, and made volumes 5% too small, on average. Its competing phases and elements may have used any of our builds. Put on one zero, their energies agreed within 0.13 meV per atom in nine of ten, but about one magnetic run in fifty ended in another state."}, "notes": ["The hull is built from a list of measured and predicted phases of these elements, in the same method. Most of those were relaxed by a learned potential and then loosely by DFT, which in a few left the potential's cell as it was.", "The formation energy leaves out zero-point energy, which matters with so much hydrogen.", "The cohesive energy is relative to free atoms, and not to free molecules.", "An organic compound can lie far above the hull and still keep, since its bonds change only over high barriers.", "The groups are judged by their atoms' distances, and leave out bonds to metals.", "A label such as C1 counts that element's sites, in the structure's order.", "The formation energy is relative to graphite, H₂ molecules, O₂ molecules, N₂ molecules and solid Br₂.", "Our list of phases has no other structure of this formula, so none was compared.", "In a crystal of molecules, the gap in r²SCAN+rVV10 was typically 35 to 45% narrower than by G₀W₀ in our tests."], "structure": {"cell": {"a": 7.396, "b": 6.877, "c": 13.819, "alpha": 88.44, "beta": 80.31, "gamma": 74.57}, "sites": [["C", "2i", 0.0187, 0.2183, 0.2554], ["C", "2i", 0.0233, 0.2153, 0.081], ["C", "2i", 0.0369, 0.2428, 0.4368], ["C", "2i", 0.0554, 0.2516, 0.6092], ["C", "2i", 0.0514, 0.7397, 0.4649], ["C", "2i", 0.0841, 0.7451, 0.639], ["C", "2i", 0.2336, 0.2185, 0.4137], ["C", "2i", 0.2208, 0.909, 0.8113], ["C", "2i", 0.2508, 0.2281, 0.5857], ["C", "2i", 0.2327, 0.5414, 0.817], ["C", "2i", 0.3394, 0.2135, 0.488], ["C", "2i", 0.3778, 0.8647, 0.8729], ["C", "2i", 0.452, 0.0482, 0.879], ["H", "2i", 0.0148, 0.7335, 0.3147], ["H", "2i", 0.0621, 0.7585, 0.9774], ["H", "2i", 0.1081, 0.3226, 0.2376], ["H", "2i", 0.1118, 0.0645, 0.2463], ["H", "2i", 0.1085, 0.3236, 0.0767], ["H", "2i", 0.1129, 0.0607, 0.0781], ["H", "2i", 0.1158, 0.053, 0.8321], ["H", "2i", 0.1414, 0.44, 0.8178], ["H", "2i", 0.204, 0.7193, 0.4482], ["H", "2i", 0.3059, 0.2032, 0.3381], ["H", "2i", 0.2798, 0.9109, 0.7339], ["H", "2i", 0.3024, 0.5184, 0.8813], ["H", "2i", 0.335, 0.2207, 0.6437], ["H", "2i", 0.3289, 0.823, 0.9479], ["H", "2i", 0.3398, 0.1721, 0.9189], ["H", "2i", 0.3367, 0.5215, 0.7503], ["H", "2i", 0.41, 0.7976, 0.2086], ["H", "2i", 0.4904, 0.1992, 0.4697], ["H", "2i", 0.4307, 0.988, 0.079], ["H", "2i", 0.4951, 0.7376, 0.8415], ["O", "2i", 0.257, 0.7071, 0.6186], ["O", "2i", 0.4851, 0.8917, 0.2171], ["N", "2i", 0.1069, 0.7531, 0.8217], ["Br", "2i", 0.2329, 0.6366, 0.1354]], "relaxed_in": "r²SCAN+rVV10", "before_relaxation": {"source": "a measured one from the Crystallography Open Database", "space_group": "P-1", "cell": {"a": 7.247, "b": 7.264, "c": 14.276, "alpha": 85.5, "beta": 81.59, "gamma": 75.32}, "sites": [["C", "2i", 0.0077, 0.2398, 0.2588], ["C", "2i", 0.0219, 0.2328, 0.0894], ["C", "2i", 0.0242, 0.2498, 0.4354], ["C", "2i", 0.0401, 0.2507, 0.6015], ["C", "2i", 0.066, 0.7366, 0.4718], ["C", "2i", 0.097, 0.7322, 0.6416], ["C", "2i", 0.2209, 0.2247, 0.4193], ["C", "2i", 0.2287, 0.8905, 0.8082], ["C", "2i", 0.2343, 0.2266, 0.5847], ["C", "2i", 0.2446, 0.5412, 0.824], ["C", "2i", 0.3262, 0.2149, 0.4934], ["C", "2i", 0.3749, 0.8656, 0.8764], ["C", "2i", 0.4452, 0.0437, 0.8756], ["H", "2i", 0.019, 0.735, 0.344], ["H", "2i", 0.053, 0.748, 0.965], ["H", "2i", 0.084, 0.33, 0.241], ["H", "2i", 0.087, 0.122, 0.256], ["H", "2i", 0.099, 0.327, 0.088], ["H", "2i", 0.102, 0.096, 0.092], ["H", "2i", 0.134, 0.013, 0.819], ["H", "2i", 0.161, 0.455, 0.822], ["H", "2i", 0.197, 0.714, 0.464], ["H", "2i", 0.281, 0.219, 0.36], ["H", "2i", 0.288, 0.884, 0.748], ["H", "2i", 0.302, 0.524, 0.884], ["H", "2i", 0.305, 0.238, 0.636], ["H", "2i", 0.319, 0.838, 0.939], ["H", "2i", 0.329, 0.153, 0.895], ["H", "2i", 0.339, 0.525, 0.77], ["H", "2i", 0.408, 0.85, 0.21], ["H", "2i", 0.45, 0.207, 0.484], ["H", "2i", 0.46, 0.976, 0.08], ["H", "2i", 0.493, 0.752, 0.858], ["O", "2i", 0.2713, 0.6949, 0.6261], ["O", "2i", 0.4705, 0.9148, 0.2164], ["N", "2i", 0.1151, 0.7386, 0.8197], ["Br", "2i", 0.2143, 0.6585, 0.1407]]}}, "values": {"formation_energy_eV_per_atom": -0.21, "energy_above_hull_meV_per_atom": 165, "cohesive_energy_eV_per_atom": 4.5, "band_gap_eV": 3.03, "gap_is_direct": true, "least_direct_gap_eV": 3.03, "density_g_per_cm3": 1.5, "volume_Å3_per_atom": 9.02, "magnetic_order": "none", "covalent_groups_of_non_metals_per_formula_unit": {"C13H20NO2": 1}, "dimensions_of_bonding": 0, "is_polar": false, "nearest_neighbours_Å": {"H–O": 0.98, "C–H": 1.08, "C–O": 1.22, "C–C": 1.39, "C–N": 1.5, "H–Br": 2.29}, "neighbours": {"C1 and C8": "2 H at 1.09 to 1.10 Å (108 to 109° apart), 1 N at 1.50 to 1.52 Å and 1 C at 1.52 Å (N–C–C 113 to 116°)", "C2 and C10": "3 H at 1.08 to 1.09 Å and 1 N at 1.50 Å", "C3": "3 C (2 at 1.40 and 1 at 1.47 Å)", "C4, C5, C7, C9 and C11": "1 H at 1.08 to 1.09 Å and 2 C at 1.39 to 1.40 Å (C–C–C 120°)", "C6": "1 O at 1.22 Å and 2 C at 1.47 and 1.52 Å", "C12": "2 H at 1.09 and 1.10 Å (106° apart) and 2 C at 1.51 and 1.52 Å (C–C–C 110°)", "C13": "2 H at 1.09 and 1.10 Å (107° apart), 1 O at 1.42 Å and 1 C at 1.51 Å (O–C–C 110°)", "H1, H2, H3, H4, H5, H6, H7, H8, H9, H10, H11, H12, H13, H14, H15, H16, H18, H19 and H20": "1 C at 1.08 to 1.10 Å", "H17": "1 O at 0.98 Å, facing 1 Br at 2.29 Å (O–H···Br 159°)", "O1": "1 C at 1.22 Å", "O2": "1 H at 0.98 Å and 1 C at 1.42 Å", "N": "4 C (3 at 1.50 and 1 at 1.52 Å)", "Br": "1 H at 2.29 Å"}, "lowest_mixture_of_other_formulas": [{"formula": "CH4", "space_group": "I-43m", "share_of_atoms": 0.405, "formation_energy_eV_per_atom": -0.258, "structure_is_from": "the Materials Project"}, {"formula": "C", "share_of_atoms": 0.27}, {"formula": "H2O", "space_group": "R-3", "share_of_atoms": 0.162, "formation_energy_eV_per_atom": -1.067, "structure_is_from": "the Materials Project"}, {"formula": "NH4Br", "space_group": "P-43m", "share_of_atoms": 0.162, "formation_energy_eV_per_atom": -0.6, "structure_is_from": "the Materials Project"}], "energy_above_that_mixture_meV_per_atom": 165}, "measured": ["The calculation began from the structure of COD 2001314 (Keblys et al., Acta Crystallographica C, 1993, doi:10.1107/S0108270193003610)."], "notes_on_the_results": {"notes": ["DFT reaches this structure both by itself and after a learned potential has taken the relaxation's first steps. No distortion of lower symmetry was looked for, except any that an order of spins or orbitals brings, so the crystal may be unstable against one.", "Its volume ends 7% smaller than in the measured structure from which it began. The calculation leaves out thermal and zero-point expansion.", "The strongest bonds, judged by their lengths, form separate C₁₃H₂₀O₂N groups and single Br atoms, and the shortest contact between those is H–H at 2.27 Å. That joins two of one kind of part, and not parts of different kinds. Between atoms other than H it is C–O at 3.14 Å.", "No moments survive from a start with parallel spins.", "The band gap is direct, at the zone-boundary point k = (0, 0.5, −0.5). The conduction bands are as low at the zone-boundary point k = (0, 0.5, 0), to within 0.01 eV. Here k is in the reciprocal axes of the conventional cell."]}, "run_times": {"relaxation_and_ground_state": ["The learned potential PET-MAD, first guess at the structure, which DFT may not use (74 atoms): 75 s on 4 vCPUs (AMD EPYC).", "r²SCAN+rVV10 single point, 2 runs (74 atoms, 16 k-points, spin-polarised): 11 to 30 s each on 16 vCPUs.", "r²SCAN+rVV10 relaxation, 5 runs (74 atoms): from 16 s (18 k-points, 2 steps) to 41 s (72 k-points, 2 steps) on 16 vCPUs, summing to 2.5 min.", "r²SCAN+rVV10 single point with band energies, 3 runs (74 atoms, 18 k-points): from 12 s (bands at 15 k-points) to 24 s (bands at 87 k-points) on 16 vCPUs (AMD EPYC), summing to 55 s.", "Together these used 71 vCPU-minutes."]}}